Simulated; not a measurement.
{"formula": "TlDySe2", "space_group": "R-3m", "property": "point defect", "of": {"defect": "interstitial Dy"}, "method": {"name": "r²SCAN+rVV10 supercell at one k-point, searched from several starting structures in PBEsol, corrected for its size, and set against HSE06's band edges, with the 4f electrons of Dy held in the core, as many as Dy³⁺ has", "program": "VASP 6.6.1, with our DFT code for the band edges and the permittivity, and pydefect 0.10.1 for the correction", "known_error": "This sort of defect wasn't checked systematically, but donors' levels deeper than 0.1 eV were 0.4 eV from measured ones on average, and anion vacancies' 0.6 eV; any level at which the 4f shell of Dy gains or loses an electron is missing, and so is any charge that needs one; formation energies were 0.5 eV off for Schottky and Frenkel pairs, nearly all in halides, and a like calculation of neutral oxygen vacancies was 0.8 eV off."}, "notes": ["Charges from +3 to −1 were calculated, in a supercell of 48 atoms whose images lie 11.5 Å apart. There, at one mean-value k-point, away from Γ, VASP relaxed 15 defect structures with PBEsol, and then, with r²SCAN+rVV10, the best at each charge that the defect held. A relaxation stops, often at its first step in the second functional, once it is predicted to gain under 4 meV more in the first or 8 meV in the second, and that gain is counted. One that runs out of steps may have up to 50 meV left. The size correction (after Kumagai and Oba) uses a static permittivity of 19 to 25 by axis.", "The remaining notes are on the crystal's structure and ground state.", "Dy is calculated as trivalent, with its 4f electrons held in the core, so their moment and levels are left out. Its PAW file is pslibrary's, regenerated with an added f projector that was set by agreement with VASP.", "The gap in r²SCAN+rVV10 is typically 20 to 30% too narrow, by our tests.", "The ground state's values with spin–orbit coupling are our DFT code's without it, plus the changes that VASP finds in r²SCAN, since our DFT code can't add it with our PAW files that hold 4f electrons in the core."], "values": {"host_band_gap_eV": 1.7, "stable_charges": [3, 2, 1, 0, -1], "transition_levels": [{"charges": "+3/+2", "above_valence_band_eV": 0.51, "below_conduction_band_eV": 1.19}, {"charges": "+2/+1", "above_valence_band_eV": 0.53, "below_conduction_band_eV": 1.17}, {"charges": "+1/0", "above_valence_band_eV": 1.26, "below_conduction_band_eV": 0.44}, {"charges": "0/-1", "above_valence_band_eV": 1.48, "below_conduction_band_eV": 0.22}], "formation_energy_with_fermi_level_at_valence_band_top_eV": {"+3": 1.31, "+2": 1.82, "+1": 2.35, "0": 3.61, "-1": 5.09}, "formation_energy_with_fermi_level_in_mid_gap_eV": 3.2, "growth_for_these_energies": {"favours_the_defect": "most", "chemical_potentials_from_elements_at_0_K_eV": {"Dy": -2.7}, "in_equilibrium_with": ["elemental Tl", "solid Dy₂Se₃ from the Materials Project"]}, "opposite_growth": {"chemical_potentials_from_elements_at_0_K_eV": {"Dy": -5.69}, "in_equilibrium_with": ["elemental Se", "solid TlSe from the Materials Project"], "adds_to_formation_energy_eV": 2.99}, "unpaired_electrons_outside_4f_shells": {"+3": 0, "+2": 1, "+1": 0, "0": 1, "-1": 0}, "capture_of_a_carrier": {"charge_before": 2, "captures": "electron", "zero_phonon_line_eV": 1.17, "relaxation_energy_eV": 0.4, "mean_phonon_energy_meV": 8, "huang_rhys_factor": 52.2, "classical_barrier_to_nonradiative_capture_eV": 0.37, "emission_peak_if_radiative_eV": 0.77, "emission_width_at_300_K_eV": 0.34}}, "structure": {"cell": {"a": 4.127, "c": 23.085}, "sites": [["Tl", "3a", 0, 0, 0], ["Dy", "3b", 0, 0, 0.5], ["Se", "6c", 0, 0, 0.2353]], "relaxed_in": "r²SCAN+rVV10", "starting_structure": "a calculated one from the Materials Project"}, "ground_state": {"method": "r²SCAN+rVV10", "program": "our DFT code", "energy_above_hull_meV_per_atom": 0, "magnetic_order_without_4f_moments": "none"}, "notes_on_the_results": {"notes": ["Aligned by the mean electrostatic potential, HSE06's valence-band top lies 0.10 eV below r²SCAN+rVV10's, and its conduction-band bottom 0.16 eV above r²SCAN+rVV10's, whose gap is 1.44 eV with the supercell's settings. These values leave out spin–orbit coupling, which narrows the ground state's gap by 0.09 eV. The 4f electrons of Dy are held in the core, so any band edge, level or trapping that they would bring is left out. Unless it is said below, a deep level stays put while those edges move, so its depth changes by that edge's shift.", "At a charge of 0 and −1 the electron has a wide orbital made of the band's own states, so that electron's energy is counted from the conduction-band bottom, and moves with it from r²SCAN to HSE06.", "At a charge of +3, it has 4 Se at 2.75 to 2.81 Å and 3 Tl at 3.12 Å. At a charge of +2, with one unpaired electron and 33% of the atoms' spin on one Dy, it has 4 Se at 2.77 to 2.83 Å and 3 Tl at 3.13 Å, and 3 Tl atoms have moved 0.7 Å away from it. At a charge of +1, it has 4 Se at 2.74 to 2.97 Å and 3 Tl at 3.15 to 3.20 Å, and 2 Tl atoms have moved 0.9 Å away from it. At a charge of 0, with one unpaired electron and 48% of the atoms' spin on one Dy and one Tl, it has 4 Se at 2.76 to 3.01 Å and 3 Tl at 3.20 Å, and 2 Tl atoms have moved 0.9 Å away from it. At a charge of −1, it has 4 Se at 2.76 to 3.01 Å and 3 Tl at 3.22 Å, and 2 Tl atoms have moved 0.9 to 1.0 Å away from it.", "From its element at 0 K, whatever else that would form, it costs 2.70 eV less.", "At a charge of +2 the defect can capture an electron from the conduction-band bottom, which frees 1.17 eV. The atoms then move, by 10.7 amu^½ Å in mass-weighted distance, and give 0.40 eV to phonons, so the emission peaks at 0.77 eV. Of that relaxation, 0.14 eV is the correction for the cell's size, mostly for the ions' polarisation beyond it. The motion and its forces are only those within the cell. By the forces that set off that motion, the phonons' mean energy is 8 meV, and so the Huang–Rhys factor is 52. That makes the band 0.13 eV wide at half its height in the cold, and 0.34 eV at 300 K. The two states' parabolas cross 0.37 eV up, which is the classical barrier to capture without light. Any error in HSE06's gap passes into these energies. Stiff modes rule the phonons' mean energy, so the Huang–Rhys factor is a lower bound. This isn't the light of a transition within Dy's own d or f shells, which wasn't calculated. In our tests in GaN, this method's emission peaks were 0.15 to 0.9 eV too low.", "The charges +2 and 0 are stable by 0.11 eV at most, which is within this method's error, so they may not all be stable. Each charge's spin was chosen at a k-point that splits degenerate levels, and in PBEsol unless another came close there, so a higher one may be the true one. Only its likeliest places were calculated, so a lower one may have been missed. Only the nearest neighbours are listed, so longer bonds may be left out."]}, "run_times": {"this_property": ["Our DFT code, r²SCAN single point, 2 runs (4 atoms): 5 s (100 k-points) and 6 s (392 k-points) on 4 vCPUs (AMD EPYC).", "Our DFT code, r²SCAN single point with band energies, 4 runs (4 atoms): from 5 s (100 k-points, bands at 26 k-points) to 7 s (196 k-points, bands at 4 k-points) on 4 vCPUs, summing to 23 s.", "Our DFT code, HSE06 single point with band energies (4 atoms, 196 k-points, bands at 3 k-points): 51 s on 16 vCPUs (Intel Xeon).", "Our DFT code, r²SCAN DFPT Γ-point phonons, permittivity and Born charges with their ground state (4 atoms, 196 k-points, 256-point k-mesh for the field's response in a reduced basis, 2,376-point k-mesh for the sum of the electric susceptibility): 2.6 min on 16 vCPUs (Intel Xeon).", "pydefect, finite-size charge corrections, 19 runs: 2 to 3 s each on 4 vCPUs, summing to 43 s.", "Its runs, timed or not, include those on the perfect crystal, and any on an element, but not those behind its hull of competing phases."]}}